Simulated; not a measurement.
{"formula": "Ag2HgIrF8", "space_group": "P2/m", "property": "band gap", "method": {"name": "HSE06, without phonons or spin–orbit coupling", "program": "The DFT code (and the DFT code for the ground state's spin–orbit coupling)", "known_error": "In our one test on a magnet of a 4d or 5d metal HSE06's gap was about 2 eV wider than the measured one, and in 44 magnetic insulators of 3d metals it missed by 0.7 eV on average."}, "notes": ["Whether the gap is direct is judged in the zone of the magnetic cell, which is twice as large as the crystal's primitive cell and folds its bands.", "HSE06 with spin–orbit coupling isn't set up here for magnets.", "Spin–orbit coupling, which is left out, may change this gap.", "An atomic sphere holds only a third to three quarters of a 4d or 5d ion's spin.", "The remaining notes are on the crystal's structure and ground state.", "The ground state's two gaps alone don't show whether spin–orbit coupling has inverted the bands.", "The magnetic orders were compared without spin–orbit coupling, which is strong on Ir, and can change which is lowest.", "r²SCAN can choose the wrong magnetic order, or give one to a crystal that really has none."], "values": {"band_gap_eV": 1.78, "gap_type": "indirect, but nearly direct", "least_direct_gap_eV": 1.79, "band_gap_with_spin_orbit_eV": null, "sizes_of_the_largest_moments_within_atomic_spheres_μB": {"Ir": 0.53}}, "structure": {"cell": {"a": 4.664, "b": 7.41, "c": 5.331, "beta": 94.24}, "sites": [["Ag", "2i", 0, 0.2574, 0], ["Hg", "1g", 0.5, 0, 0.5], ["Ir", "1h", 0.5, 0.5, 0.5], ["F", "2m", 0.1406, 0, 0.2514], ["F", "2n", 0.1502, 0.5, 0.2823], ["F", "4o", 0.3771, 0.3014, 0.7115]], "relaxed_in": "r²SCAN", "starting_structure": "a calculated one from the Alexandria database"}, "ground_state": {"method": "r²SCAN", "program": "The DFT code, and the DFT code for spin–orbit coupling, in r²SCAN's locally collinear form", "energy_above_hull_meV_per_atom": 12, "band_gap_eV": 0.32, "band_gap_with_spin_orbit_eV": 0.49, "magnetic_order": "antiferromagnetic"}, "notes_on_the_results": {"notes": ["The remaining notes are on the crystal's structure and ground state.", "Spin–orbit coupling takes the ground state's largest spin moment from 0.46 to 0.03 μB.", "The two runs' gaps are 0.49 eV with the coupling and 0.34 eV without it. The gap with the coupling is given as it stands, so its difference from the ground state's own gap includes the change of PAW data. The spins' common axis was held where it started, and another may be lower in energy.", "With spin–orbit coupling, Ir's spin density can point many ways within each atom, and r²SCAN has no unique form for that. The run with it takes the locally collinear form, which follows the spin's direction at each point. The gap and Ir's spin can depend strongly on that choice, and on the code. The projected form, which is the DFT code's default and takes only the spin along one axis, tends to give narrower gaps, and the multicollinear form wider ones. None is known to be the most accurate."]}, "run_times": {"this_property": ["HSE06 single point with band energies (24 atoms, 24 k-points, bands at 5 k-points, spin-polarised): 3.0 min on 16 vCPUs (Intel Xeon)."]}}